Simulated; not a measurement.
{"property": "core-level binding energies and their shifts (XPS)", "surface": "α-cristobalite SiO₂(101) with 4.9 single silanols per nm²", "species": "TaF5 (tantalum pentafluoride), adsorbed whole. Its Ta is bonded to 1 O of the surface. It accepts 2 hydrogen bonds.", "structure_from": "r²SCAN+rVV10 in our DFT code relaxed it, after a search with a learned potential. It's the lowest structure found in which the adsorbate stays whole, and its reactions, which may lead lower, weren't searched for. In that functional it lies at -1.36 eV from the clean slab and the free adsorbate.", "series": ["Core levels after adsorption of compounds of Ta on α-cristobalite SiO₂(101) with 4.9 single silanols per nm², changing the ligands", "Core levels after adsorption of the compounds MF5 on α-cristobalite SiO₂(101) with 4.9 single silanols per nm², changing the central atom M", "Core levels after adsorption of TaF5 on hydroxylated crystalline oxides, changing the oxide", "Core levels after adsorption of TaF5 on hydroxylated SiO₂, changing its form and face", "Core levels after adsorption of TaF5 on the metals, nitrides and oxides that meet in selective deposition, changing the surface"], "slab": "The slab was cut from the bulk crystal, with two sheets of tetrahedra. Its lowest layers are held at the bulk's places, and their cut bonds are capped with H. Its top was annealed with the learned potential PET-MAD-S 1.6, and r²SCAN+rVV10 then chose among several forms. Here its cell has 64 O, 32 Si, 16 H, Ta and 5 F in all, on 1.63 nm², which makes 0.61 of the added species per nm².", "definition": "A binding energy is the energy that takes one electron out of that atom's core shell, with the other electrons relaxed and the nuclei held, as in the main line of an X-ray photoelectron spectrum (XPS). It counts from the clean face's vacuum level, with the substrate's own lines held where they are on the clean face, as spectra are aligned in practice. A measured spectrum counts from the sample's Fermi level, and so lies several eV lower, so it's the distances between the lines here, the substrate's included, that compare with one. A shift is this line less the other, so that a positive one is a higher binding energy. Its initial-state part is the change in the depth of the shell's Kohn–Sham level without a hole, and its final-state part is the rest, which is negative where the hole is better screened. Satellites, multiplets and vibrations are left out.", "method": "Plane-wave PAW DFT in VASP 6.6.1, in r²SCAN, HSE06 and PBEsol, all on that one structure, with a cutoff of 450 eV, real-space projectors, Gaussian smearing of 0.05 eV, the Γ point, and the Coulomb kernel cut off across the vacuum. The PAW files are O, Si_GW, H, Ta_pv and F. Each energy is the difference of two self-consistent total energies, with and without the hole (ΔSCF). The hole is spherical and has no spin, and the rest of the core is frozen. The runs have no spin. The electron leaves the slab. Our own classical correction turns the thin slab, with a hole in every cell, into a thick solid with one hole. It treats the hole as a charge in a layered dielectric (after Komsa and Pasquarello, Phys. Rev. Lett. 110, 095505, 2013), whose permittivity is the slab's own answer to a field in r²SCAN. With a hole the bands' fillings are held, with few or no empty bands, so VASP's warnings of too few bands and of their order are expected. The energy is minimised until a step gains under 3 meV, or for at most 16 steps (twice, if those still gain over 30), in PBEsol from the ground state's orbitals, and then in each other functional from the last one's. That aims at the state which grows out of the ground state, though where the hole pulls an empty level down, electrons can drift into it. Charges are Bader's, from critic2, and count the hole's own. They're only a rough guide to a shift, since a hole makes its atom's basin swell, and the border between two atoms of one element moves easily. So a species' gain of Bader electrons overstates what the hole draws from the slab, most of all where its atom is bonded to the surface. A bond here is a distance within about 0.4 Å of the sum of two covalent radii.", "scale": "The calculation gives only differences, so each functional is made to match one measured line of each element, which no shift depends on: Ta 4f7/2 at 21.6 eV from the Fermi level in tantalum (as given by the X-Ray Data Booklet), with HSE06 made to match r²SCAN on TaCl5 gas instead; F 1s at 694.31 eV in HF gas (as given by Beach, 1985); O 1s at 539.9 eV in H2O gas (as given by Ozaki et al., 2016); Si 2p3/2 at 107.1 eV in SiH4 gas (our estimate from the 107.3 eV that Ozaki et al., 2016 give for Si 2p, which we take for the doublet's centre). ", "known_errors": "Our lab check was on OH, water and small molecules on oxides, half of them on TiO₂. r²SCAN missed 14 measured shifts between two lines of one element in one sample by 0.30 eV on average, or 11% of their mean size (HSE06 by 0.31 eV and PBEsol by 0.29 eV), and by 1.1 at most, and had the right sign in 14 of the 14 of 0.2 eV or more. It missed 4 distances between lines of unlike elements by 0.34 eV on average, or 0.16% (HSE06 by 0.26 eV and PBEsol by 0.53 eV), and by 0.5 at most. That met our own marks. It had no case like this one, with such a species on this sort of substrate, so these values' errors may be larger. A transition metal's own line in a compound is less sure: r²SCAN missed 6 measured shifts of Ti, Cr, Fe and Co between gases by 0.45 eV on average, or 18% (HSE06 by 0.30 eV). The scale of Ta is set in a metallic crystal, and carries over to other materials less well. On such scales r²SCAN's binding energies of gases were off from measurements by -0.1 to +0.1 eV for Sn, -1.2 to -0.3 eV for Ti, -1.1 to -0.3 eV for Cr, +0.3 to +0.4 eV for Fe and +0.2 to +0.9 eV for Co (at most 0.3%), and no other element was tested. A distance between such a line and another element's has that error too, and shifts between like compounds should be surer. On the molecules by which we chose the PAW files, r²SCAN's shifts differed on average from those of all-electron PySCF, whose whole core relaxes, by 0.19 eV for Ta (6%; 3 molecules; 0.07 eV in the final-state part alone), 0.03 eV for F (3%; 8 molecules; 0.01 eV in the final-state part alone), 0.03 eV for O (2%; 8 molecules; 0.05 eV in the final-state part alone) and 0.18 eV for Si (7%; 6 molecules; 0.11 eV in the final-state part alone). In tests on a few insulators and semiconductors, a line moved by 0.03 eV on average and 0.16 at most with the holes twice as far apart, at the same coverage (21 holes, in PBEsol); by 0.03 eV on average and 0.10 at most with a thicker slab (9 holes, in PBEsol); by 0.01 eV on average and 0.08 at most with a finer k-mesh (15 holes, in PBEsol); by 0.03 eV on average and 0.13 at most with a cutoff of 600 eV and exact projectors (9 holes, in r²SCAN). Between our thin slabs of one compound, the distance of the substrate's own lines from each other varies by up to about 0.4 eV (0.7 in SrTiO₃). No shift of a surface species from a free molecule was checked against measurements, and such a one also has the error of the face's vacuum level. The lines are for this coverage, and include the field of the species in the other cells. In three PBEsol tests outside metals, a quarter of the coverage moved a line by 0.14 to 0.37 eV, or 14 to 27% of the species' change to the vacuum level. A line also depends on its structure: bonds 0.02 Å shorter moved one molecule's Hf 4f by 0.22 eV.", "substrate": {"about": "Its own lines are of a hole on one atom near the clean slab's middle, which is only 4 Å under its outermost atoms, moved by their initial-state shifts to the mean of that element's atoms there.", "binding_energy_eV": {"Si 2p3/2": {"r²SCAN": 108.64, "HSE06": 108.69, "PBEsol": 108.4}, "O 1s": {"r²SCAN": 537.97, "HSE06": 537.95, "PBEsol": 537.94}}, "electronic_permittivity_in_the_slab's_middle_in_r²SCAN": 2.2, "change_of_the_vacuum_level_from_the_clean_face's_in_r²SCAN_eV": 0.28}, "lines": [{"line": "Ta 4f7/2", "atom": "Ta1", "which_is": "Ta in TaF5, bonded to 5 F, and to O of the surface", "atoms_like_it_with_itself": 1, "bond_lengths_ang": {"F": [1.84, 1.87, 1.87, 1.9, 1.91], "surface O": [2.22]}, "height_over_the_clean_face's_outermost_heavy_atom_ang": 2.1, "doubt": "Its energy was slow to settle, probably as electrons drifted into a level that the hole pulls down. So every functional's value may include some or all of that transfer, and a measured line may be split, or lie higher. ", "binding_energy_eV": {"r²SCAN": 34.66, "HSE06": 34.84, "PBEsol": 33.94}, "shifts": [{"from": "free TaF5's Ta bonded to 5 F", "eV": {"r²SCAN": -1.32, "HSE06": -1.3, "PBEsol": -1.39}, "initial-state_part_in_r²SCAN_eV": -0.39, "final-state_part_in_r²SCAN_eV": -0.93}], "in_r²SCAN": {"bader_charge_without_and_with_the_hole_e": [3.14, 3.13], "species'_gain_of_bader_electrons_with_the_hole": 0.17, "correction_for_the_hole's_images_already_included_eV": 2.27}}, {"line": "F 1s", "atom": "F2", "which_is": "F in TaF5, bonded to Ta", "atoms_like_it_with_itself": 4, "bond_lengths_ang": {"Ta": [1.87]}, "height_over_the_clean_face's_outermost_heavy_atom_ang": 1.9, "binding_energy_eV": {"r²SCAN": 691.6, "HSE06": 691.6, "PBEsol": 691.54}, "shifts": [{"from": "free TaF5's F bonded to Ta (the mean of 5 such atoms, at 693.10 eV in r²SCAN, which lie from 692.56 to 693.46)", "eV": {"r²SCAN": -1.5, "HSE06": -1.52, "PBEsol": -1.54}, "initial-state_part_in_r²SCAN_eV": -0.72, "final-state_part_in_r²SCAN_eV": -0.78}], "in_r²SCAN": {"bader_charge_without_and_with_the_hole_e": [-0.63, 0.07], "species'_gain_of_bader_electrons_with_the_hole": 0.07, "correction_for_the_hole's_images_already_included_eV": 2.27}}, {"line": "F 1s", "atom": "F3", "which_is": "F in TaF5, bonded to Ta", "atoms_like_it_with_itself": 1, "bond_lengths_ang": {"Ta": [1.84]}, "height_over_the_clean_face's_outermost_heavy_atom_ang": 3.8, "binding_energy_eV": {"r²SCAN": 692.31, "HSE06": 692.32, "PBEsol": 692.23}, "shifts": [{"from": "free TaF5's F bonded to Ta (the mean of 5 such atoms, at 693.10 eV in r²SCAN, which lie from 692.56 to 693.46)", "eV": {"r²SCAN": -0.79, "HSE06": -0.8, "PBEsol": -0.85}, "initial-state_part_in_r²SCAN_eV": -0.08, "final-state_part_in_r²SCAN_eV": -0.71}], "in_r²SCAN": {"bader_charge_without_and_with_the_hole_e": [-0.61, 0.08], "species'_gain_of_bader_electrons_with_the_hole": 0.11, "correction_for_the_hole's_images_already_included_eV": 2.39}}, {"line": "O 1s", "atom": "O4", "which_is": "surface O bonded to H and Si, and to Ta of the species", "atoms_like_it_with_itself": 1, "bond_lengths_ang": {"H": [0.98], "Si": [1.68], "species Ta": [2.22]}, "hydrogen_bonds": ["donated to O, 2.10 Å from the H"], "height_over_the_clean_face's_outermost_heavy_atom_ang": 0.0, "binding_energy_eV": {"r²SCAN": 539.77, "HSE06": 539.82, "PBEsol": 539.65}, "shifts": [{"from": "the substrate's own line", "eV": {"r²SCAN": 1.8, "HSE06": 1.87, "PBEsol": 1.71}, "initial-state_part_in_r²SCAN_eV": 1.56, "final-state_part_in_r²SCAN_eV": 0.24}], "in_r²SCAN": {"bader_charge_without_and_with_the_hole_e": [-1.47, -0.92], "correction_for_the_hole's_images_already_included_eV": 2.08}}], "agreement_of_the_functionals": {"shifts_whose_sign_they_agree_on": 4, "shifts_whose_sign_they_disagree_on": 0, "their_mean_span": "0.08 eV, or 6% of the shifts' mean size"}, "clean_face's_top_atoms'_binding_energies_in_r²SCAN_eV": ["O bonded to H and Si, 0.3 Å deep: 538.52", "O bonded to 2 Si, 1.3 Å deep: 538.13", "O bonded to 2 Si, 1.9 Å deep: 538.04", "O bonded to 2 Si, 2.9 Å deep: 537.98"], "structure": {"about": "In Å, with z along the outward normal. The atoms with lines are numbered, and the rest of the species and the slab's nearest atoms follow.", "cell_ang": [[12.857, 0.0, 0.0], [-2.052, 12.692, 0.0], [0.0, 0.0, 22.0]], "atoms": ["Ta1 0.00 0.00 0.00", "F2 1.43 1.18 -0.18", "F3 -0.45 0.39 1.74", "O4 0.55 -0.55 -2.08", "F -1.11 1.29 -0.86", "F -1.41 -1.25 -0.34", "F 1.13 -1.46 0.34", "H 0.61 -1.52 -2.18", "Si 0.75 0.30 -3.52", "H -2.63 -0.99 -1.64", "H -2.66 2.26 -1.57", "O 0.93 -0.86 -4.62", "O -0.59 1.12 -3.80", "O 2.01 1.28 -3.39", "O -3.10 -0.60 -2.39", "O -3.31 2.86 -1.96", "O 0.82 -3.59 -2.45", "H 1.66 -3.71 -1.98", "O 3.12 -2.01 -3.82", "Si 1.98 -2.04 -4.96"]}, "run_times": ["the ground state of a slab in VASP, in PBEsol and then r²SCAN and then HSE06, with its answer to a field (118 atoms): 885 s on 16 vCPUs (Intel Xeon).", "a core hole of a slab in VASP, in PBEsol and then r²SCAN and then HSE06, 4 runs (118 atoms): 798 to 1,217 s each on 16 vCPUs (AMD EPYC, Intel Xeon)."]}